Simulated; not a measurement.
{"formula": "VPtSi", "space_group": "P6_3/mmc", "property": "relaxed structure and formation energy", "method": {"name": "r²SCAN", "program": "dft", "known_error": "On magnetic metals in our tests, it missed measured formation enthalpies by 0.08 eV per atom and volumes by 2% on average. Its competing phases and elements may have used any of our builds. Put on one zero, their energies agreed within 0.13 meV per atom in nine of ten, but about one magnetic run in fifty ended in another state."}, "notes": ["A learned potential took the relaxation's first steps, and DFT finished it. No distortion of lower symmetry was looked for, except any that an order of spins or orbitals brings, so the crystal may be unstable against one.", "The values with spin–orbit coupling rest on a further run, with no atom moved and the spins started along c. All the others leave it out.", "The hull is built from a list of measured and predicted phases of these elements, in the same method. Most of those were relaxed by a learned potential and then loosely by DFT, which in a few left the potential's cell as it was.", "In our tests the cohesive energies of 22 transition metals missed by 0.4 eV per atom on average, and a compound carries its elements' errors in proportion.", "The states at the Fermi level are averaged over about 0.1 eV.", "The formation energy is relative to bcc V, fcc Pt and diamond Si.", "r²SCAN can give a metal moments that are too large, or that the real one lacks, and can choose the wrong order.", "r²SCAN's large moments on V made several metals' volumes over 5% too large in our tests."], "structure": {"cell": {"a": 4.243, "c": 5.421}, "sites": [["V", "2a", 0, 0, 0], ["Pt", "2c", "1/3", "2/3", 0.25], ["Si", "2d", "1/3", "2/3", 0.75]], "relaxed_in": "r²SCAN", "before_relaxation": {"source": "a calculated one from the Alexandria database", "space_group": "P6_3/mmc", "cell": {"a": 4.25, "c": 5.433}, "sites": [["V", "2a", 0, 0, 0], ["Pt", "2c", "1/3", "2/3", 0.25], ["Si", "2d", "1/3", "2/3", 0.75]]}}, "values": {"formation_energy_eV_per_atom": -0.695, "energy_above_hull_meV_per_atom": 92, "cohesive_energy_eV_per_atom": 5.7, "band_gap_eV": 0.0, "states_at_fermi_level_per_eV_per_atom": 0.49, "unenhanced_sommerfeld_coefficient_mJ_per_K2_per_mol_of_atoms": 1.15, "density_g_per_cm3": 10.77, "volume_Å3_per_atom": 14.09, "magnetic_order": "antiferromagnetic", "kind_of_order_is_decided_in_this_method": true, "net_moment_μB_per_formula_unit": 0.0, "formation_energy_with_spin_orbit_eV_per_atom": -0.687, "band_gap_with_spin_orbit_eV": 0.0, "states_at_fermi_level_with_spin_orbit_per_eV_per_atom": 0.5, "dimensions_of_bonding": 3, "is_polar": false, "nearest_neighbours_Å": {"Pt–Si": 2.45, "V–V": 2.71}, "neighbours": {"V": "2 V at 2.71 Å, 6 Pt at 2.80 Å and 6 Si at 2.80 Å", "Pt": "5 Si (3 at 2.45 and 2 at 2.71 Å) and 6 V at 2.80 Å", "Si": "5 Pt (3 at 2.45 and 2 at 2.71 Å) and 6 V at 2.80 Å"}, "shortest_distances_of_other_pairs_Å": {"Pt–Pt": 3.65, "Si–Si": 3.65}, "lowest_mixture_of_other_formulas": [{"formula": "V5Si3", "space_group": "I4/mcm", "share_of_atoms": 0.485, "formation_energy_eV_per_atom": -0.622, "structure_is_from": "the Materials Project"}, {"formula": "Pt2Si", "space_group": "I4/mmm", "share_of_atoms": 0.455, "formation_energy_eV_per_atom": -0.769, "structure_is_from": "the Materials Project"}, {"formula": "VPt", "space_group": "Pmma", "share_of_atoms": 0.061, "formation_energy_eV_per_atom": -0.678, "structure_is_from": "the Materials Project"}], "energy_above_that_mixture_meV_per_atom": -3}, "notes_on_the_results": {"notes": ["The crystal lies 92 meV per atom above another structure of this formula, one built by analogy with a form of TaPtSi, in space group Pnma. That structure has a formation energy of −0.787 eV per atom and 14.4 Å³ per atom, and is listed with 12 atoms in its primitive cell. On its own mesh of k-points, that structure's gap is 0.1 eV in r²SCAN (a full calculation may find another magnetic order, and a gap that differs by about 1 eV)."]}, "run_times": {"relaxation_and_ground_state": ["The learned potential PET-OMat, first guess at the structure, which DFT may not use (6 atoms): 10 s on 4 vCPUs (AMD EPYC).", "r²SCAN single point, 9 runs: from 7 s (6 atoms, 700 k-points, light settings) to 37 s (12 atoms, 400 k-points, spin-polarised, light settings) on 4 vCPUs (Intel Xeon), summing to 2.4 min.", "r²SCAN single point, 3 runs (12 atoms, spin-polarised, light settings): from 7 s to 19 s (both of those: 350 k-points) on 16 vCPUs, summing to 44 s.", "r²SCAN relaxation (6 atoms, 567 k-points, spin-polarised, 7 steps): 23 s on 4 vCPUs (Intel Xeon).", "r²SCAN relaxation, 3 runs (spin-polarised): from 11 s (6 atoms, 1,296 k-points, 5 steps) to 19 s (12 atoms, 224 k-points, 6 steps) on 16 vCPUs (Intel Xeon), summing to 43 s.", "r²SCAN single point with band energies (6 atoms, 1,296 k-points, bands at 325 k-points, spin-polarised): 8 s on 16 vCPUs (Intel Xeon).", "r²SCAN single point with density of states (6 atoms, 294 k-points, 2,352-point k-mesh for the density of states, spin-polarised): 7 s on 16 vCPUs (Intel Xeon).", "r²SCAN+SOC single point with density of states (6 atoms, 294 k-points, 2,352-point k-mesh for the density of states): 31 s on 16 vCPUs (Intel Xeon).", "Together these used 47 vCPU-minutes."]}}